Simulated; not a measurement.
{"material": "amorphous Ta₁O₁.₈₂N₀.₄₅ on Ga₂AsP", "family": "amorphous insulators on silicon, germanium and other cubic channels", "design": {"channel": "Ga2AsP", "host": "Ta", "guest": null, "share": 0.1, "nitrogen": 0.2}, "what": "one periodic stack of amorphous Ta₁O₁.₈₂N₀.₄₅ and Ga₂AsP(001), with two interfaces", "formula": "Ga48Ta37As20N19O76P20", "method": "A stack is periodic, with two abrupt interfaces on Ga₂AsP(001), and has no native oxide, interlayer, hydrogen or fixed charge. Both of the channel's faces end in Ga. The insulator has just enough extra anions to take the electrons of the faces' cut bonds. The channel is an unstrained, ordered cell of eight atoms, and not a random alloy. The insulator was melted and quenched between the faces by the learned potential PET-MAD, with every mass set to 25 u, under restraints that keep the channel whole, its back bonds free of anions, the anions apart and the film unpolarised. Then r²SCAN relaxed it for up to about eight steps at one k-point, with the channel's inner planes held, and lined up the two sides by the potentials at their atoms. The insulator's edges are medians over 6 cells of the glass alone, which PET-MAD quenched and r²SCAN relaxed. They are from PBE0 with 1/ε∞ of exact exchange, in one snapshot of PET-MAD's zero-point and 300 K vibrations. The channel's edges are HSE06's at r²SCAN's lattice, with the valence edge raised as spin–orbit coupling raises r²SCAN's. The code is our DFT code, but for the channel's lattice and spin–orbit shift and the glass's ε∞, which are VASP's.", "check_against_measurements": {"summary": "This method failed its check, against internal photoemission from one group on 12 channels and photoemission from seven groups on silicon. Between channels, a change in the insulator's conduction edge over the channel's valence edge was 0.68 eV off (root mean square), where 0.5 was allowed and predicting no change gives 0.70. A change of insulator was 0.69 eV off for electrons, against 0.64, and 0.87 for holes, against 0.92. Without silica, both were about twice as far off as predicting no change. Against internal photoemission, the conduction edges of insulators other than silica lay 0.5 eV too low on silicon, on average, and 0.5 eV too high on germanium. Barriers for holes were 0.7 eV too high on average, and Al₂O₃'s and HfO₂'s on silicon 0.9 to 2.3 eV too high. Nine of the alloy channels weren't compared, SiGe among them. The channel's gap, which the barrier for electrons subtracts, is unchecked, as are the density, the permittivity and the bonds.", "properties": {}}, "caveats": ["The potential feels no long-range field, and it sets where the ions near the interface end up, and so the interface's dipole. Melting eight pairs again in r²SCAN moved their mean barriers by up to 0.7 eV, and the standard errors leave that out.", "A stack has a gap if r²SCAN gives it over 0.3 eV at its one k-point. The others are averaged in, and the mean is unsound if they are the majority.", "By our own rule, a cell is partly crystallised if its cations' strongest Bragg peak is over half a perfect crystal's. Glassy ones have 0.15 to 0.4 of it, and some lie between.", "The hybrid's gaps of these glasses can miss those of real films by about 2 eV either way. Silica's is 9.9 eV against a measured 8.9 (Afanas'ev and Stesmans, 2000)."], "this_stack": {"electron_barrier_ev": 0.381, "hole_barrier_ev": 1.982, "r2scan_gap_at_one_k_point_ev": 1.769}, "mean_of_all_stacks": {"electron_barrier_ev": 0.449, "hole_barrier_ev": 1.912, "percent_with_a_gap": 100.0}, "partly_crystallised": false, "strongest_bragg_peak_of_the_cations": 0.336, "mean_atom_of_the_channel_faces": {"bonds_to_insulator_anions": 2.062, "bonds_to_insulator_cations": 0.0, "bonds_along_the_face": 0.0, "share_with_under_four_bonds": 0.062}, "largest_force_left_ev_angstrom": 0.116, "quench_ps": 13.8, "structure_from_learned_potential": {"lattice_angstrom": [[11.115, 0.0, 0.0], [0.0, 11.115, 0.0], [0.0, 0.0, 32.065]], "sites_fractional": [["Ga", 0.9867, 0.9737, 0.4236], ["Ga", 0.3053, 0.295, 0.4392], ["Ga", 0.0262, 0.5258, 0.425], ["Ga", 0.2374, 0.7113, 0.443], ["Ga", 0.5037, 0.0388, 0.4422], ["Ga", 0.7394, 0.2434, 0.4292], ["Ga", 0.5227, 0.5151, 0.4251], ["Ga", 0.7378, 0.7565, 0.4361], ["P", 0.1368, 0.373, 0.3941], ["As", 0.3714, 0.1333, 0.3921], ["P", 0.1313, 0.8604, 0.3905], ["As", 0.3726, 0.63, 0.3881], ["P", 0.637, 0.378, 0.3851], ["As", 0.8681, 0.1193, 0.386], ["P", 0.6135, 0.8867, 0.3968], ["As", 0.8687, 0.6319, 0.3904], ["Ga", 0.006, 0.2503, 0.3478], ["Ga", 0.2432, 0.9966, 0.3485], ["Ga", 0.0063, 0.7515, 0.3462], ["Ga", 0.2475, 0.5009, 0.3462], ["Ga", 0.5061, 0.2502, 0.3467], ["Ga", 0.7376, 0.9956, 0.3463], ["Ga", 0.5023, 0.7575, 0.3481], ["Ga", 0.7525, 0.5037, 0.3446], ["P", 0.125, 0.125, 0.3033], ["As", 0.375, 0.375, 0.3033], ["P", 0.125, 0.625, 0.3033], ["As", 0.375, 0.875, 0.3033], ["P", 0.625, 0.125, 0.3033], ["As", 0.875, 0.375, 0.3033], ["P", 0.625, 0.625, 0.3033], ["As", 0.875, 0.875, 0.3033], ["Ga", 0.0044, 0.0, 0.26], ["Ga", 0.2456, 0.25, 0.26], ["Ga", 0.0044, 0.5, 0.26], ["Ga", 0.2456, 0.75, 0.26], ["Ga", 0.5044, 0.0, 0.26], ["Ga", 0.7456, 0.25, 0.26], ["Ga", 0.5044, 0.5, 0.26], ["Ga", 0.7456, 0.75, 0.26], ["P", 0.125, 0.375, 0.2167], ["As", 0.375, 0.125, 0.2167], ["P", 0.125, 0.875, 0.2167], ["As", 0.375, 0.625, 0.2167], ["P", 0.625, 0.375, 0.2167], ["As", 0.875, 0.125, 0.2167], ["P", 0.625, 0.875, 0.2167], ["As", 0.875, 0.625, 0.2167], ["Ga", 0.0044, 0.25, 0.1733], ["Ga", 0.2456, 0.0, 0.1733], ["Ga", 0.0044, 0.75, 0.1733], ["Ga", 0.2456, 0.5, 0.1733], ["Ga", 0.5044, 0.25, 0.1733], ["Ga", 0.7456, 0.0, 0.1733], ["Ga", 0.5044, 0.75, 0.1733], ["Ga", 0.7456, 0.5, 0.1733], ["P", 0.125, 0.125, 0.13], ["As", 0.375, 0.375, 0.13], ["P", 0.125, 0.625, 0.13], ["As", 0.375, 0.875, 0.13], ["P", 0.625, 0.125, 0.13], ["As", 0.875, 0.375, 0.13], ["P", 0.625, 0.625, 0.13], ["As", 0.875, 0.875, 0.13], ["Ga", 0.9989, 0.0094, 0.0872], ["Ga", 0.2472, 0.2503, 0.0858], ["Ga", 0.0033, 0.5011, 0.0862], ["Ga", 0.2414, 0.7583, 0.085], ["Ga", 0.5003, 0.0019, 0.0875], ["Ga", 0.7483, 0.2565, 0.0839], ["Ga", 0.4984, 0.5029, 0.0856], ["Ga", 0.7424, 0.7553, 0.0855], ["P", 0.1211, 0.371, 0.043], ["As", 0.3792, 0.1266, 0.0411], ["P", 0.123, 0.902, 0.0416], ["As", 0.3625, 0.6258, 0.0427], ["P", 0.6301, 0.3917, 0.0394], ["As", 0.8852, 0.1359, 0.0405], ["P", 0.6143, 0.8818, 0.044], ["As", 0.8911, 0.6431, 0.0437], ["Ga", 0.0185, 0.2546, 0.9902], ["Ga", 0.2107, 0.0528, 0.9957], ["Ga", 0.9896, 0.804, 0.9962], ["Ga", 0.2324, 0.4966, 0.9988], ["Ga", 0.5416, 0.2267, 0.0025], ["Ga", 0.7542, 0.9994, 0.0035], ["Ga", 0.4942, 0.7488, 0.9998], ["Ga", 0.7338, 0.5585, 0.0008], ["O", 0.5136, 0.2994, 0.82], ["N", 0.7136, 0.4977, 0.8278], ["O", 0.9842, 0.9718, 0.8227], ["N", 0.3818, 0.7781, 0.9582], ["N", 0.0239, 0.8088, 0.519], ["O", 0.8238, 0.8481, 0.5679], ["O", 0.8921, 0.6324, 0.7272], ["Ta", 0.5184, 0.3024, 0.4974], ["Ta", 0.2485, 0.1458, 0.9086], ["N", 0.5618, 0.7176, 0.8149], ["Ta", 0.209, 0.6839, 0.8256], ["O", 0.8162, 0.2861, 0.8758], ["Ta", 0.3757, 0.6332, 0.5324], ["O", 0.7251, 0.338, 0.5864], ["O", 0.7505, 0.5716, 0.5744], ["N", 0.5494, 0.6596, 0.546], ["Ta", 0.0054, 0.1532, 0.7007], ["O", 0.6395, 0.6045, 0.455], ["O", 0.1018, 0.7338, 0.7763], ["O", 0.5789, 0.3097, 0.731], ["Ta", 0.118, 0.8751, 0.6548], ["Ta", 0.2769, 0.0503, 0.7214], ["Ta", 0.0261, 0.6171, 0.5322], ["Ta", 0.8456, 0.7497, 0.6163], ["O", 0.2802, 0.7679, 0.8703], ["O", 0.9354, 0.5106, 0.7946], ["O", 0.6111, 0.4557, 0.6558], ["O", 0.6272, 0.4286, 0.5113], ["O", 0.0884, 0.467, 0.5498], ["O", 0.1398, 0.5003, 0.7336], ["O", 0.0394, 0.0851, 0.4622], ["O", 0.2395, 0.2323, 0.5742], ["N", 0.8172, 0.7556, 0.8006], ["O", 0.8748, 0.5758, 0.5058], ["Ta", 0.6206, 0.3813, 0.7849], ["O", 0.5511, 0.983, 0.6521], ["Ta", 0.9254, 0.8174, 0.8405], ["Ta", 0.2483, 0.8118, 0.9294], ["Ta", 0.7972, 0.6037, 0.779], ["O", 0.7731, 0.3077, 0.7881], ["O", 0.6041, 0.1832, 0.4622], ["O", 0.1085, 0.6092, 0.4648], ["O", 0.1087, 0.5117, 0.9583], ["N", 0.3209, 0.2965, 0.8835], ["N", 0.4443, 0.3899, 0.4529], ["Ta", 0.1901, 0.8513, 0.534], ["Ta", 0.4613, 0.8707, 0.6831], ["N", 0.4555, 0.4925, 0.8752], ["Ta", 0.0679, 0.1104, 0.8072], ["N", 0.8395, 0.8329, 0.8889], ["N", 0.3296, 0.2532, 0.4984], ["O", 0.6165, 0.9067, 0.9318], ["O", 0.96, 0.1237, 0.7552], ["Ta", 0.5907, 0.5946, 0.8561], ["O", 0.5265, 0.7527, 0.7179], ["Ta", 0.8676, 0.8785, 0.5121], ["O", 0.5819, 0.9456, 0.5671], ["N", 0.8434, 0.8711, 0.9774], ["N", 0.1506, 0.1834, 0.9599], ["O", 0.4357, 0.7743, 0.6336], ["O", 0.1037, 0.7606, 0.9549], ["N", 0.6643, 0.1324, 0.9714], ["O", 0.6474, 0.1423, 0.8893], ["O", 0.3289, 0.7032, 0.781], ["Ta", 0.4472, 0.3793, 0.9236], ["O", 0.9443, 0.8551, 0.6478], ["Ta", 0.7416, 0.2637, 0.9294], ["O", 0.7341, 0.7656, 0.4965], ["O", 0.8329, 0.6075, 0.6501], ["O", 0.0991, 0.2909, 0.6998], ["Ta", 0.3623, 0.3904, 0.8343], ["O", 0.3709, 0.6358, 0.4767], ["Ta", 0.6956, 0.59, 0.5157], ["O", 0.6485, 0.5487, 0.7502], ["Ta", 0.9568, 0.4907, 0.9356], ["Ta", 0.8411, 0.2262, 0.6055], ["Ta", 0.5358, 0.7966, 0.5858], ["O", 0.8715, 0.8746, 0.4488], ["O", 0.6363, 0.6777, 0.9805], ["O", 0.881, 0.3711, 0.6394], ["O", 0.1999, 0.667, 0.5422], ["O", 0.4332, 0.986, 0.729], ["O", 0.3256, 0.2059, 0.7063], ["Ta", 0.5477, 0.0925, 0.6032], ["Ta", 0.0573, 0.643, 0.731], ["O", 0.3985, 0.054, 0.8955], ["O", 0.1474, 0.1141, 0.8643], ["O", 0.4645, 0.4953, 0.7894], ["O", 0.3586, 0.4493, 0.9644], ["O", 0.9688, 0.6637, 0.5843], ["O", 0.7211, 0.1084, 0.6007], ["Ta", 0.8841, 0.377, 0.8314], ["O", 0.2863, 0.8905, 0.6829], ["N", 0.8945, 0.3392, 0.9566], ["O", 0.8915, 0.1472, 0.6585], ["O", 0.1962, 0.0225, 0.5321], ["O", 0.8588, 0.0451, 0.5135], ["O", 0.5054, 0.2266, 0.64], ["O", 0.4304, 0.0213, 0.4933], ["O", 0.8417, 0.6099, 0.9492], ["O", 0.448, 0.2101, 0.9494], ["Ta", 0.7465, 0.7878, 0.9355], ["O", 0.2314, 0.9796, 0.9409], ["O", 0.3679, 0.8031, 0.554], ["O", 0.1602, 0.8703, 0.6006], ["N", 0.201, 0.0712, 0.773], ["O", 0.9494, 0.2117, 0.5619], ["O", 0.8493, 0.2785, 0.4711], ["O", 0.6734, 0.7663, 0.6209], ["Ta", 0.5023, 0.3475, 0.6812], ["O", 0.9603, 0.4725, 0.8783], ["Ta", 0.4902, 0.6572, 0.7682], ["Ta", 0.7548, 0.4755, 0.6238], ["Ta", 0.2457, 0.3611, 0.7256], ["O", 0.2438, 0.8378, 0.4794], ["O", 0.0556, 0.7116, 0.8527], ["Ta", 0.2157, 0.3506, 0.5374], ["O", 0.6543, 0.6685, 0.9004], ["O", 0.2823, 0.3364, 0.7817], ["O", 0.1152, 0.7216, 0.6836], ["O", 0.0136, 0.274, 0.8175], ["O", 0.0948, 0.2944, 0.4982], ["O", 0.3849, 0.0442, 0.5904], ["N", 0.3652, 0.4397, 0.6941], ["O", 0.5104, 0.198, 0.55], ["Ta", 0.5494, 0.0619, 0.9239], ["Ta", 0.9616, 0.1872, 0.4997], ["N", 0.6244, 0.3796, 0.9332], ["Ta", 0.346, 0.1042, 0.5358], ["O", 0.2362, 0.5236, 0.8333], ["N", 0.1179, 0.0328, 0.6845], ["O", 0.3472, 0.4662, 0.5454]]}, "structure_after_r2scan": {"lattice_angstrom": [[11.115, 0.0, 0.0], [0.0, 11.115, 0.0], [0.0, 0.0, 32.065]], "sites_fractional": [["Ga", 0.9833, 0.9722, 0.4245], ["Ga", 0.3037, 0.2914, 0.439], ["Ga", 0.0249, 0.5222, 0.4265], ["Ga", 0.2374, 0.7076, 0.4443], ["Ga", 0.5033, 0.0345, 0.4423], ["Ga", 0.7397, 0.2397, 0.4309], ["Ga", 0.5213, 0.5096, 0.4263], ["Ga", 0.7389, 0.7541, 0.4366], ["P", 0.1365, 0.372, 0.3945], ["As", 0.3723, 0.131, 0.392], ["P", 0.13, 0.8598, 0.3915], ["As", 0.3729, 0.6275, 0.3891], ["P", 0.6379, 0.3758, 0.3861], ["As", 0.8671, 0.1185, 0.3864], ["P", 0.6137, 0.8842, 0.3971], ["As", 0.8691, 0.629, 0.3911], ["Ga", 0.0056, 0.2496, 0.3479], ["Ga", 0.2422, 0.9957, 0.3487], ["Ga", 0.006, 0.7506, 0.3465], ["Ga", 0.2466, 0.5005, 0.3463], ["Ga", 0.5064, 0.2494, 0.3469], ["Ga", 0.7363, 0.9942, 0.3464], ["Ga", 0.5021, 0.7559, 0.3482], ["Ga", 0.7514, 0.5024, 0.3447], ["P", 0.125, 0.125, 0.3033], ["As", 0.375, 0.375, 0.3033], ["P", 0.125, 0.625, 0.3033], ["As", 0.375, 0.875, 0.3033], ["P", 0.625, 0.125, 0.3033], ["As", 0.875, 0.375, 0.3033], ["P", 0.625, 0.625, 0.3033], ["As", 0.875, 0.875, 0.3033], ["Ga", 0.0044, 0.0, 0.26], ["Ga", 0.2456, 0.25, 0.26], ["Ga", 0.0044, 0.5, 0.26], ["Ga", 0.2456, 0.75, 0.26], ["Ga", 0.5044, 0.0, 0.26], ["Ga", 0.7456, 0.25, 0.26], ["Ga", 0.5044, 0.5, 0.26], ["Ga", 0.7456, 0.75, 0.26], ["P", 0.125, 0.375, 0.2167], ["As", 0.375, 0.125, 0.2167], ["P", 0.125, 0.875, 0.2167], ["As", 0.375, 0.625, 0.2167], ["P", 0.625, 0.375, 0.2167], ["As", 0.875, 0.125, 0.2167], ["P", 0.625, 0.875, 0.2167], ["As", 0.875, 0.625, 0.2167], ["Ga", 0.0044, 0.25, 0.1733], ["Ga", 0.2456, 0.0, 0.1733], ["Ga", 0.0044, 0.75, 0.1733], ["Ga", 0.2456, 0.5, 0.1733], ["Ga", 0.5044, 0.25, 0.1733], ["Ga", 0.7456, 0.0, 0.1733], ["Ga", 0.5044, 0.75, 0.1733], ["Ga", 0.7456, 0.5, 0.1733], ["P", 0.125, 0.125, 0.13], ["As", 0.375, 0.375, 0.13], ["P", 0.125, 0.625, 0.13], ["As", 0.375, 0.875, 0.13], ["P", 0.625, 0.125, 0.13], ["As", 0.875, 0.375, 0.13], ["P", 0.625, 0.625, 0.13], ["As", 0.875, 0.875, 0.13], ["Ga", 0.0025, 0.005, 0.0876], ["Ga", 0.249, 0.2468, 0.0859], ["Ga", 0.0073, 0.4968, 0.0866], ["Ga", 0.2442, 0.7528, 0.0852], ["Ga", 0.5028, 0.9989, 0.0879], ["Ga", 0.7503, 0.2517, 0.0843], ["Ga", 0.5011, 0.4983, 0.0854], ["Ga", 0.7452, 0.7508, 0.0863], ["P", 0.12, 0.3628, 0.0429], ["As", 0.3793, 0.1198, 0.0414], ["P", 0.1238, 0.8919, 0.0426], ["As", 0.3607, 0.6155, 0.0426], ["P", 0.6306, 0.3806, 0.0392], ["As", 0.8848, 0.1263, 0.0408], ["P", 0.6148, 0.8733, 0.045], ["As", 0.8917, 0.6352, 0.0448], ["Ga", 0.0196, 0.2397, 0.9904], ["Ga", 0.2133, 0.0382, 0.9971], ["Ga", 0.9913, 0.7881, 0.9976], ["Ga", 0.233, 0.4828, 0.9973], ["Ga", 0.5437, 0.2138, 0.0021], ["Ga", 0.756, 0.9849, 0.0045], ["Ga", 0.4955, 0.7378, 0.0015], ["Ga", 0.7371, 0.5426, 0.0026], ["O", 0.5114, 0.2749, 0.8174], ["N", 0.712, 0.4723, 0.8272], ["O", 0.9792, 0.9486, 0.829], ["N", 0.3855, 0.7702, 0.9594], ["N", 0.0243, 0.801, 0.522], ["O", 0.8158, 0.8275, 0.5674], ["O", 0.8878, 0.6222, 0.7286], ["Ta", 0.5177, 0.2982, 0.4985], ["Ta", 0.2475, 0.1266, 0.9094], ["N", 0.5585, 0.6962, 0.8163], ["Ta", 0.2111, 0.6602, 0.8276], ["O", 0.8129, 0.2605, 0.8739], ["Ta", 0.3743, 0.6239, 0.5334], ["O", 0.7352, 0.3343, 0.5832], ["O", 0.7497, 0.5725, 0.5763], ["N", 0.5491, 0.6537, 0.5473], ["Ta", 0.9921, 0.1252, 0.7036], ["O", 0.6383, 0.5979, 0.4564], ["O", 0.0977, 0.7099, 0.7793], ["O", 0.5762, 0.2968, 0.728], ["Ta", 0.11, 0.8527, 0.6557], ["Ta", 0.2668, 0.0197, 0.7243], ["Ta", 0.0269, 0.609, 0.5329], ["Ta", 0.8376, 0.7298, 0.6158], ["O", 0.2842, 0.7431, 0.8721], ["O", 0.932, 0.4886, 0.7934], ["O", 0.5958, 0.4538, 0.6519], ["O", 0.6245, 0.4253, 0.5123], ["O", 0.0904, 0.4604, 0.5516], ["O", 0.1337, 0.4763, 0.7343], ["O", 0.0339, 0.076, 0.4657], ["O", 0.2405, 0.2266, 0.5759], ["N", 0.814, 0.7293, 0.8055], ["O", 0.8735, 0.5683, 0.5073], ["Ta", 0.6171, 0.3601, 0.7828], ["O", 0.5393, 0.9681, 0.6514], ["Ta", 0.9291, 0.7897, 0.8437], ["Ta", 0.2503, 0.795, 0.9305], ["Ta", 0.7949, 0.5847, 0.7793], ["O", 0.7694, 0.2859, 0.7863], ["O", 0.6022, 0.1792, 0.4631], ["O", 0.1067, 0.6045, 0.4666], ["O", 0.1087, 0.4877, 0.9561], ["N", 0.3246, 0.2756, 0.8843], ["N", 0.4415, 0.385, 0.4544], ["Ta", 0.1909, 0.8448, 0.5363], ["Ta", 0.4555, 0.8514, 0.6835], ["N", 0.4583, 0.4684, 0.875], ["Ta", 0.0588, 0.0848, 0.809], ["N", 0.8468, 0.7986, 0.8928], ["N", 0.3261, 0.2483, 0.4985], ["O", 0.6198, 0.8858, 0.9326], ["O", 0.9494, 0.0901, 0.7585], ["Ta", 0.5929, 0.5722, 0.8564], ["O", 0.5216, 0.7349, 0.719], ["Ta", 0.8683, 0.8711, 0.5135], ["O", 0.5808, 0.9359, 0.5678], ["N", 0.8428, 0.8542, 0.9787], ["N", 0.1545, 0.1686, 0.9614], ["O", 0.4299, 0.7537, 0.6345], ["O", 0.1102, 0.7409, 0.9583], ["N", 0.6629, 0.1138, 0.9716], ["O", 0.6459, 0.1176, 0.8894], ["O", 0.3267, 0.6809, 0.782], ["Ta", 0.4484, 0.3589, 0.9239], ["O", 0.9386, 0.8341, 0.6478], ["Ta", 0.742, 0.2401, 0.9283], ["O", 0.7319, 0.7596, 0.4964], ["O", 0.831, 0.5897, 0.651], ["O", 0.0839, 0.2633, 0.7041], ["Ta", 0.3632, 0.3671, 0.8342], ["O", 0.3694, 0.6285, 0.4779], ["Ta", 0.6951, 0.5869, 0.5159], ["O", 0.6449, 0.5297, 0.7505], ["Ta", 0.9554, 0.4689, 0.9344], ["Ta", 0.8388, 0.2152, 0.6075], ["Ta", 0.532, 0.787, 0.5876], ["O", 0.8706, 0.8712, 0.4507], ["O", 0.6373, 0.6624, 0.983], ["O", 0.8586, 0.3523, 0.646], ["O", 0.2002, 0.6595, 0.5433], ["O", 0.4269, 0.9639, 0.7301], ["O", 0.3051, 0.176, 0.7088], ["Ta", 0.5401, 0.079, 0.603], ["Ta", 0.0537, 0.621, 0.7332], ["O", 0.3959, 0.0307, 0.8975], ["O", 0.1449, 0.0988, 0.8655], ["O", 0.4636, 0.475, 0.79], ["O", 0.3646, 0.4326, 0.9655], ["O", 0.9702, 0.6499, 0.5854], ["O", 0.7117, 0.1064, 0.602], ["Ta", 0.8789, 0.3539, 0.8301], ["O", 0.2807, 0.8676, 0.684], ["N", 0.8951, 0.3161, 0.9552], ["O", 0.885, 0.1261, 0.6594], ["O", 0.1924, 0.0165, 0.5331], ["O", 0.8586, 0.0361, 0.5192], ["O", 0.4963, 0.212, 0.6405], ["O", 0.4269, 0.0154, 0.4929], ["O", 0.8391, 0.5836, 0.952], ["O", 0.449, 0.1898, 0.9498], ["Ta", 0.7447, 0.7652, 0.9382], ["O", 0.2266, 0.9621, 0.9423], ["O", 0.3664, 0.7943, 0.556], ["O", 0.1576, 0.8581, 0.6018], ["N", 0.1923, 0.0388, 0.7766], ["O", 0.9544, 0.2021, 0.566], ["O", 0.8441, 0.2675, 0.4752], ["O", 0.6674, 0.7567, 0.6241], ["Ta", 0.4977, 0.3385, 0.6787], ["O", 0.9517, 0.4501, 0.8771], ["Ta", 0.4886, 0.6378, 0.769], ["Ta", 0.7462, 0.4645, 0.6237], ["Ta", 0.2353, 0.3342, 0.7265], ["O", 0.2436, 0.8317, 0.4816], ["O", 0.059, 0.6848, 0.8563], ["Ta", 0.2152, 0.3431, 0.5387], ["O", 0.6549, 0.6441, 0.9015], ["O", 0.2788, 0.3157, 0.7824], ["O", 0.1106, 0.7018, 0.6862], ["O", 0.0097, 0.2514, 0.8169], ["O", 0.0913, 0.2874, 0.5003], ["O", 0.3784, 0.0335, 0.5894], ["N", 0.3534, 0.4128, 0.6941], ["O", 0.5051, 0.1899, 0.5503], ["Ta", 0.5485, 0.0404, 0.9248], ["Ta", 0.9596, 0.1791, 0.5032], ["N", 0.6262, 0.3561, 0.9331], ["Ta", 0.3419, 0.098, 0.535], ["O", 0.2376, 0.4995, 0.8353], ["N", 0.1062, 0.0044, 0.6881], ["O", 0.3486, 0.4575, 0.5466]]}, "definitions": "The barrier for holes is the channel's valence edge less the insulator's, and that for electrons is the insulator's conduction edge less the channel's. By our own rule, the glass's valence edge passes over one filled level for every 20 anions, which in oxides usually puts it 0.2 to 0.7 eV under the highest, and with nitrogen can put it further. Its conduction edge passes over up to as many empty levels that are spread over fewer than ten atoms.", "run_times": ["r²SCAN and HSE06 on the channel's crystal in our DFT code (8 atoms): 49 s on 16 vCPUs (AMD EPYC).", "melt, quench and vibrations of the glass with PET-MAD, 6 runs (98 atoms): 875 to 1,927 s each on 4 vCPUs (AMD EPYC, Intel Xeon).", "r²SCAN relaxation of the glass in our DFT code, 6 runs (98 atoms): 231 to 606 s each on 16 vCPUs (AMD EPYC, Intel Xeon).", "levels of the glass in our DFT code, once with HSE06 and twice with dielectric-dependent PBE0, 6 runs (98 atoms): 158 to 317 s each on 16 vCPUs (AMD EPYC).", "melt and quench of the insulator on the channel with PET-MAD, 10 runs (220 atoms): 683 to 1,591 s each on 16 vCPUs (AMD EPYC, Intel Xeon).", "r²SCAN relaxation of the stack in our DFT code, 10 runs (220 atoms): 181 to 378 s each on 16 vCPUs (AMD EPYC, Intel Xeon)."]}